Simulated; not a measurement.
{"formula": "LaGaO3", "space_group": "Pnma", "property": "how the gap and the moments change with volume and pressure", "method": {"name": "a calculation under pressure, starting from the crystal as relaxed in r²SCAN+D3", "program": "our DFT code", "run_in": "r²SCAN+D3", "as_run": ["Our DFT code calculated the response to pressure, in r²SCAN+D3."], "in_general": "The crystal is held at 2% less and more volume, or 1% if its gap is narrow, with its shape and atoms relaxed, in the ground state's own method and magnetic order. The gap is that method's own, and not a hybrid's. No slope counts where the two sides differ widely, as when another band edge or spin state takes over. Our DFT code or VASP gives each cell's forces, stress, moments and levels. Our DFT code relaxes the atoms, and our own scripts do so for VASP, whose stress they correct for its cutoff. They also choose the cells and take differences."}, "notes": ["Our DFT code calculated the response to pressure, in r²SCAN+D3.", "These calculations were built for searches that have targets. A number that is said to meet or count for no target, or not to be judged, is one that we don't rely on."], "caution": "Some of these results are doubtful; see the notes after them.", "structure": {"cell": {"a": 5.481, "b": 7.754, "c": 5.51}, "sites": [["La", "4c", 0.0184, 0.25, 0.495], ["Ga", "4a", 0, 0, 0], ["O", "4c", -0.0076, 0.25, 0.9311], ["O", "8d", 0.2279, 0.5368, 0.7284]], "relaxed_in": "r²SCAN+D3", "starting_structure": "a measured one from the Crystallography Open Database"}, "values": {"gap's_slope_with_the_logarithm_of_the_volume_in_eV": null, "gap's_slope_with_pressure_in_meV_per_GPa": null, "least_direct_gap's_slope_with_the_logarithm_of_the_volume_in_eV": null, "growth_of_the_moments_for_1%_more_volume_in_%": null, "bulk_modulus_under_hydrostatic_pressure_in_GPa": 183}, "notes_on_the_results": {"notes": ["Under pressure: with 2% less and more volume (steps of 0.02 in ln V), and the shape and atoms relaxed, the pressure changes by +3.82 and −3.48 GPa, which is a bulk modulus of 183 GPa. Each 1% of volume changes a by 0.38%, b by 0.39% and c by 0.23%.", "The r²SCAN+D3 gap changes by +114 meV when squeezed and by −192 meV when stretched. Those make no single slope. The squeezed side alone gives a dE/d ln V of −5.68 eV and the stretched side −9.62, and neither counts for a target.", "The least direct gap changes by +90 meV when squeezed and by −174 meV when stretched. Those make no single slope. The squeezed side alone gives a dE/d ln V of −4.52 eV and the stretched side −8.71, and neither counts for a target."]}, "run_times": {"this_calculation": ["Our DFT code, r²SCAN+D3 relaxation in a fixed cell, 8 runs (20 atoms, 180 k-points): from 9 s (1 step) to 49 s (3 steps) on 16 vCPUs, summing to 3.7 min.", "Our DFT code, r²SCAN+D3 single point with band energies (20 atoms, 36 k-points, bands at 55 k-points): 9 s on 16 vCPUs (Intel Xeon).", "Our DFT code, r²SCAN+D3 single point with band energies, 2 runs (20 atoms, 36 k-points, bands at 41 k-points): 14 s each on 4 vCPUs (AMD EPYC).", "Together these used 64 vCPU-minutes."]}}